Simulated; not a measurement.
{"formula": "Cu5Au2Ga2", "space_group": "P-1", "property": "electric field gradients and quadrupole couplings", "method": {"name": "r²SCAN", "program": "dft", "known_error": "These runs use's own PAW data, which differ from the ground state's."}, "notes": ["The gradients are for atoms at rest. Vzz is the tensor's principal value of largest size. A coupling is the size of eQVzz/h, for the isotope's tabulated quadrupole moment Q (Stone, IAEA, INDC(NDS)-0833, 2021). A site's number counts its element's sites in the structure's order.", "Spin–orbit coupling is left out, which can move the gradients at and beside Au. In our tests it moved some heavy elements' by next to nothing, and Bi's in Bi₂Se₃ by over half."], "caution": "Some of these results are doubtful; see the notes after them.", "values": {"sites": {"Cu1": {"Vzz_1e21_V_per_m2": -3.02, "asymmetry": 0.98, "isotope": "63Cu", "quadrupole_coupling_size_MHz": 16.1, "highest_NQR_line_MHz": 9.22}, "Cu2": {"Vzz_1e21_V_per_m2": 2.42, "asymmetry": 0.91, "isotope": "63Cu", "quadrupole_coupling_size_MHz": 12.9, "highest_NQR_line_MHz": 7.27}, "Cu3": {"Vzz_1e21_V_per_m2": 2.17, "asymmetry": 0.52, "isotope": "63Cu", "quadrupole_coupling_size_MHz": 11.5, "highest_NQR_line_MHz": 6.02}, "Au": {"Vzz_1e21_V_per_m2": 12.5, "asymmetry": 0.57, "Vzz_axis": "at 67° to its shortest bond (to Ga)", "isotope": "197Au", "quadrupole_coupling_size_MHz": 165, "highest_NQR_line_MHz": 86.8}, "Ga": {"Vzz_1e21_V_per_m2": 7.17, "asymmetry": 0.97, "isotope": "69Ga", "quadrupole_coupling_size_MHz": 29.7, "highest_NQR_line_MHz": 17.0}}}, "structure": {"cell": {"a": 4.905, "b": 5.02, "c": 6.328, "alpha": 89.33, "beta": 68.53, "gamma": 62.66}, "sites": [["Cu", "1a", 0, 0, 0], ["Cu", "2i", 0.0418, 0.6355, 0.7184], ["Cu", "2i", 0.121, 0.117, 0.5996], ["Au", "2i", 0.4723, 0.2055, 0.8463], ["Ga", "2i", 0.4454, 0.35, 0.3102]], "relaxed_in": "r²SCAN", "starting_structure": "a calculated one from the Alexandria database"}, "ground_state": {"method": "r²SCAN", "program": "dft", "energy_above_hull_meV_per_atom": 80, "magnetic_order": "none"}, "notes_on_the_results": {"notes": ["By Löwdin's projections in the DFT code, Au's d orbitals hold 9.68 electrons, and dxy + dx²−y² − (dxz + dyz)/2 − dz² is 0.00, with z along the axis of Vzz. These counts move charge from anions to cations, so they compare only between sites with like neighbours, and to about 0.03 electron. A positive imbalance makes Vzz more positive, but uneven p orbitals, which aren't counted, often outweigh it.", "The gradient at Au is less sure than the known error says. Those of linear gold(I) were 11 to 38% too small, and those of square-planar gold(III) up to 1.9 mm/s off, most of all where the measured one is near zero.", "At Cu1, Cu2, Cu3 and Ga, a coarser mesh of k-points may change the gradient by up to a quarter, or by 0.04 × 10²¹ V/m² where it is small.", "Where the asymmetry is near 1, Vzz's sign and axis say little.", "The remaining notes are on the crystal's structure and ground state.", "Started from a learned potential's guess instead, DFT relaxes the crystal into another form, with space group P-1 and 13.74 Å³ per atom, which is 45 meV per atom lower, and which the energy above the hull doesn't count."]}, "run_times": {"this_property": ["r²SCAN single point with electric field gradients (9 atoms, 3,264 k-points): 76 s on 16 vCPUs (Intel Xeon).", "r²SCAN single point with electric field gradients on a coarser k-mesh as a check (9 atoms, 1,638 k-points): 35 s on 16 vCPUs (Intel Xeon).", "r²SCAN single point (9 atoms, 700 k-points): 38 s on 16 vCPUs (Intel Xeon).", "Together these used 40 vCPU-minutes."]}}